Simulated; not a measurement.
{"formula": "InGa3N4", "space_group": "P-43m", "property": "point defect", "of": {"defect": "O on N's site"}, "method": {"name": "HSE06 supercell at one k-point, with the atoms held where r²SCAN left them after a search in PBEsol, and corrected for its size", "program": "VASP 6.6.1, with our DFT code for the band gap and the permittivities, and pydefect 0.10.1 for the correction", "known_error": "Twenty donors' levels were 0.13 eV from measured ones on average, but the eight deeper than 0.1 eV were 0.3 off and the worst 1.2."}, "notes": ["Charges from +1 to −1 were calculated, in a supercell of 72 atoms whose images lie 10.3 Å apart. There, at one mean-value k-point, away from Γ, VASP relaxed eleven defect structures with PBEsol, and then, with r²SCAN, the best at each charge that the defect held. A relaxation stops, often at its first step in the second functional, once it is predicted to gain under 4 meV more in the first or 8 meV in the second, and that gain is counted. One that runs out of steps may have up to 50 meV left. The size correction (after Kumagai and Oba) uses a static permittivity of 11.0.", "Only the nearest neighbours are listed, so longer bonds may be left out.", "A shallow level's depth isn't the hybrid's own, since the model takes its mass and permittivity from the study in r²SCAN.", "The remaining notes are on the crystal's structure and ground state.", "The gap in r²SCAN is typically 20 to 30% too narrow, by our tests."], "caution": "Some of these results are doubtful; see the notes after them.", "structure": {"cell": {"a": 4.623}, "sites": [["In", "1a", 0, 0, 0], ["Ga", "3c", 0, 0.5, 0.5], ["N", "4e", 0.2645, 0.2645, 0.2645]], "relaxed_in": "r²SCAN", "starting_structure": "a calculated one from the Alexandria database"}, "values": {"host_band_gap_eV": 2.14, "stable_charges": [1, 0], "transition_levels": [{"charges": "+1/0", "above_valence_band_eV": 2.13, "below_conduction_band_eV": 0.02, "kind": "shallow donor"}]}, "ground_state": {"method": "r²SCAN", "program": "our DFT code", "energy_above_hull_meV_per_atom": 55, "magnetic_order": "none"}, "notes_on_the_results": {"notes": ["VASP then ran HSE06 on two of the defect's structures and on the perfect cell, with the atoms held. Those are the states that were stable in r²SCAN or might become so, and the hybrid hasn't tested any other charge. The valence-band top is the perfect cell's highest level, moved by r²SCAN's step from its k-point to the true top, and the gap of 2.1 eV is HSE06's by our DFT code.", "As the Fermi level rises through the gap, the defect's charge goes from +1 to 0. (+1/0) is shallow: no deeper state of its electron was found, and a hydrogen-like model with a calculated band mass of 0.14 free-electron masses binds it by roughly 0.016 eV. No negative state was found to be stable in the gap.", "Counting from the valence-band top, the study from r²SCAN's energies, in the same gap, has (+1/0) shallow, about 0.016 eV from the conduction-band bottom by a hydrogen-like model.", "At a charge of +1, it has 3 Ga at 2.05 Å and 1 In at 2.18 Å, where N had 3 Ga at 1.97 Å and 1 In at 2.12 Å.", "In HSE06 some of the charge is in a band at a charge of 0, so that state is left out.", "At a charge of −1 the extra electrons spread widely from each of the search's usual starting structures that settled in PBEsol, whose conduction band lies too low. So four distorted starting structures were relaxed again at a k-point where that band lies 0.93 eV higher. The lowest structure that kept those electrons localised was relaxed in r²SCAN at the usual k-point, and kept them there too.", "These further numbers aren't settled. A state at a charge of 0 isn't counted, since some of the charge is in a band. If it is counted, then by HSE06's own states, at +1 and 0, (+1/0) lies 0.74 eV inside the conduction band. The energy of so spread an electron depends on the cell. At its one k-point, the perfect crystal's lowest empty level lies 1.19 eV above the conduction-band bottom, and the electron gains up to 0.15 eV by exchange with itself."]}, "run_times": {"this_property": ["Our DFT code, r²SCAN single point (8 atoms, 5×5×5 k-mesh): 5 s on 4 vCPUs (Intel Xeon Platinum 8375C).", "Our DFT code, HSE06 single point (8 atoms, 128 k-points): 11 s on 16 vCPUs (AMD EPYC).", "Our DFT code, r²SCAN single point with band energies (8 atoms, 256 k-points, bands at 4 k-points): 3 s on 4 vCPUs (Intel Xeon 6975P-C).", "Our DFT code, r²SCAN DFPT Γ-point phonons, permittivity and Born charges with their ground state (8 atoms, 256 k-points, further k-points of its own for the field's response): 55 s on 4 vCPUs (Intel Xeon 6975P-C).", "pydefect, finite-size charge corrections, 12 runs: 2 to 3 s each on 4 vCPUs (AMD EPYC), summing to 26 s.", "Its runs, timed or not, include those on the perfect crystal, and the semilocal search for the defect's structures."]}}